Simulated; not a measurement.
{"formula": "Cs2AgBr3", "space_group": "Pnma", "property": "relaxed structure and formation energy", "method": {"name": "r²SCAN+rVV10", "program": "dft", "known_error": "On compounds with a large volume per atom in our tests, it missed measured formation enthalpies by 0.06 eV per atom and volumes by 1.7% on average. Its competing phases and elements may have used one too. Put on one zero, their energies agreed within 0.13 meV per atom in nine of ten, but about one magnetic run in fifty ended in another state."}, "notes": ["A learned potential took the relaxation's first steps, and DFT finished it. No distortion of lower symmetry was looked for, except any that an order of spins or orbitals brings, so the crystal may be unstable against one.", "The hull is built from a list of measured and predicted phases of these elements, in the same method. Most of those were relaxed by a learned potential and then loosely by DFT, which in a few left the potential's cell as it was.", "In our tests the cohesive energies of 22 transition metals missed by 0.4 eV per atom on average, and a compound carries its elements' errors in proportion.", "A label such as Cs1 counts that element's sites, in the structure's order.", "The formation energy is relative to bcc Cs, fcc Ag and solid Br₂.", "Our list of phases has no other structure of this formula, so none was compared.", "r²SCAN+rVV10 puts Cu's and Ag's filled d levels too high, so such a compound's gap is typically 1 to 2 eV too narrow, and can close."], "structure": {"cell": {"a": 13.649, "b": 4.683, "c": 14.282}, "sites": [["Cs", "4c", 0.0131, 0.25, 0.1751], ["Cs", "4c", 0.1754, 0.25, 0.518], ["Ag", "4c", 0.2555, 0.25, 0.8035], ["Br", "4c", 0.1343, 0.25, 0.9515], ["Br", "4c", 0.2766, 0.25, 0.2106], ["Br", "4c", 0.4434, 0.25, 0.8616]], "relaxed_in": "r²SCAN+rVV10", "before_relaxation": {"source": "a calculated one from the Materials Project", "space_group": "Pnma", "cell": {"a": 13.927, "b": 4.744, "c": 14.452}, "sites": [["Cs", "4c", 0.0114, 0.25, 0.1741], ["Cs", "4c", 0.1729, 0.25, 0.5191], ["Ag", "4c", 0.2553, 0.25, 0.8034], ["Br", "4c", 0.1371, 0.25, 0.9513], ["Br", "4c", 0.275, 0.25, 0.2122], ["Br", "4c", 0.441, 0.25, 0.8598]]}}, "values": {"formation_energy_eV_per_atom": -1.519, "energy_above_hull_meV_per_atom": 3, "cohesive_energy_eV_per_atom": 3.05, "band_gap_eV": 3.26, "gap_is_direct": true, "least_direct_gap_eV": 3.26, "density_g_per_cm3": 4.46, "volume_Å3_per_atom": 38.04, "magnetic_order": "none", "dimensions_of_bonding": 3, "is_polar": false, "nearest_neighbours_Å": {"Ag–Br": 2.68, "Cs–Br": 3.58}, "neighbours": {"Cs1": "7 Br at 3.58 to 3.63 Å", "Cs2": "7 Br (1 at 3.60, 4 at 3.62 and 2 at 3.67 Å)", "Ag": "4 Br (1 at 2.68, 1 at 2.70 and 2 at 2.73 Å) [AgBr₄ tetrahedron, angles 107 to 118°]", "Br1": "1 Ag at 2.68 Å and 5 Cs (2 at 3.58, 1 at 3.60 and 2 at 3.62 Å)", "Br2": "2 Ag at 2.73 Å (118° apart) and 4 Cs (1 at 3.62, 1 at 3.63 and 2 at 3.67 Å)", "Br3": "1 Ag at 2.70 Å and 5 Cs (3 at 3.60 and 2 at 3.62 Å)"}, "shortest_distances_of_other_pairs_Å": {"Cs–Ag": 3.97}, "lowest_mixture_of_other_formulas": [{"formula": "CsAgBr2", "space_group": "Cmcm", "share_of_atoms": 0.667, "formation_energy_eV_per_atom": -1.254, "structure_is_from": "the Materials Project"}, {"formula": "CsBr", "space_group": "Pm-3m", "share_of_atoms": 0.333, "formation_energy_eV_per_atom": -2.06, "structure_is_from": "the Materials Project"}], "energy_above_that_mixture_meV_per_atom": 3}, "notes_on_the_results": {"notes": ["Through its 4 Br, Ag shares corners with 2 Ag (Ag–Br–Ag 118°). That count leaves out Cs.", "The relaxed crystal is itself among the listed phases, one from the Materials Project, and the Materials Project or the COD lists a sample in its space group.", "No moments survive from a start with parallel spins.", "The band gap is direct, at Γ."]}, "run_times": {"relaxation_and_ground_state": ["r²SCAN+rVV10 single point (24 atoms, 12 k-points, spin-polarised): 15 s on 16 vCPUs (AMD EPYC).", "r²SCAN+rVV10 relaxation, 2 runs (24 atoms): 21 s (60 k-points, 2 steps) and 23 s (12 k-points, 6 steps) on 16 vCPUs (AMD EPYC).", "r²SCAN+rVV10 single point with band energies, 2 runs (24 atoms, 12 k-points): 12 s (bands at 7 k-points) and 34 s (bands at 76 k-points) on 16 vCPUs (AMD EPYC).", "Together these used 28 vCPU-minutes."]}}